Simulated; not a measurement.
{"formula": "Nb4SiC3", "space_group": "P6_3/mmc", "property": "plasma frequency and Fermi velocity", "method": {"name": "r²SCAN", "program": "The DFT code and BoltzTraP2 26.3.1", "known_error": "In our tests on 28 metals, its plasma frequencies missed the measured ones by 13% in the median and were mostly too high, most of all in the magnets Fe and FeSn, at 1.7 and 2.6 times the measured."}, "notes": ["BoltzTraP2 interpolated the bands from 4116 irreducible k-points. The sums over the Fermi surface are at 300 K, without spin–orbit coupling. The plasma frequency is Drude's, unscreened. All electrons are taken to have one mean free path λ, which isn't calculated. Correlations that make electrons heavier are left out."], "values": {"plasma_frequency_eV": 4.25, "rms_fermi_velocity_1e5_m_per_s": 4.5, "resistivity_times_mean_free_path_1e-16_ohm_m2": 13.0, "lowest_plasma_frequency_eV": 3.76, "highest_plasma_frequency_eV": 5.08, "resistivity_times_mean_free_path_along_best_axis_1e-16_ohm_m2": 9.93, "resistivity_times_mean_free_path_along_worst_axis_1e-16_ohm_m2": 15.5}, "structure": {"cell": {"a": 3.191, "c": 22.826}, "sites": [["Nb", "4e", 0, 0, 0.1653], ["Nb", "4f", "1/3", "2/3", 0.058], ["Si", "2c", "1/3", "2/3", 0.25], ["C", "2a", 0, 0, 0], ["C", "4f", "1/3", "2/3", 0.6135]], "relaxed_in": "r²SCAN", "starting_structure": "a calculated one from the Materials Project"}, "ground_state": {"method": "r²SCAN", "program": "dft", "energy_above_hull_meV_per_atom": 55, "magnetic_order": "none"}, "notes_on_the_results": {"notes": ["The plasma frequency is 3.76 eV in the ab plane and 5.08 along c, with a root mean square of 4.25. On their own k-mesh, these sums have 0.43 states per eV and atom at the Fermi level.", "The resistivity times λ is 15.5 × 10⁻¹⁶ Ω m² in the ab plane and 9.93 along c, with a harmonic mean of 13.0."]}, "run_times": {"this_property": ["r²SCAN single point with band energies, 13 runs (16 atoms, 288 k-points): from 9 s (bands at 54 k-points) to 53 s (bands at 1,500 k-points) on 16 vCPUs (AMD EPYC), summing to 5.5 min.", "BoltzTraP2, band interpolation and Boltzmann transport, 5 runs (16 atoms, 8 bands): from 3 s (54 irreducible k-points) to 20 s (1,500 irreducible k-points) on 4 vCPUs (AMD EPYC), summing to 40 s.", "BoltzTraP2, band interpolation and Boltzmann transport (16 atoms, 8 bands, 4,116 irreducible k-points): 1.7 min on 32 vCPUs (AMD EPYC).", "Together these used 2.4 vCPU-hours."]}}